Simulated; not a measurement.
{"formula": "Sc3Zr2Co2", "space_group": "C2/m", "property": "magnetic ground state among collinear orders", "method": {"name": "r²SCAN", "program": "dft", "known_error": "On metals of V to Ni other than oxides and halides in our tests, it told rightly whether a magnet has a net moment or is an antiferromagnet in 82 of 96, made strong magnets' net moments 14% too large on average, and gave moments to 13 of 22 that have no magnetic order. Its competing phases and elements may have used any of our builds. Put on one zero, their energies agreed within 0.13 meV per atom in nine of ten, but about one magnetic run in fifty ended in another state."}, "notes": ["The moments are spins alone, and a site's is that within a sphere whose radius is about 0.4 of its atom's shortest bond.", "A label such as Sc1 counts that element's sites, in the structure's order.", "r²SCAN puts the magnetic metals Cr, Fe and Co too low in energy beside many of their compounds, so one that has been made can seem unstable, most of all where that element is among its competing phases.", "Plain r²SCAN's moments in the antiferromagnetic metals that we tested were about right where the measured ones are large, but 1 to 2 μB too high where those are about 2 μB or less. Plain r²SCAN also gives moments, small or large, to many metals that have no magnetic order."], "caution": "Some of these results are doubtful; see the notes after them.", "structure": {"cell": {"a": 11.129, "b": 3.246, "c": 8.389, "beta": 115.19}, "sites": [["Sc", "2a", 0, 0, 0], ["Sc", "4i", 0.1167, 0, 0.433], ["Zr", "4i", 0.3347, 0, 0.1846], ["Co", "4i", 0.3195, 0, 0.7648]], "relaxed_in": "r²SCAN", "starting_structure": "a calculated one from the Alexandria database"}, "values": {"magnetic_order": "antiferromagnetic", "kind_of_order_is_decided_in_this_method": true, "net_moment_μB_per_formula_unit": 0.0, "site_moments_μB": {"Sc1": [0.15, -0.15], "Sc2": [0.07, -0.07], "Zr": [0.12, -0.12], "Co": [0.77, -0.77]}, "list_of_orders": [{"order": "the ground state's order (spins opposed in none of the Co–Co pairs at 4.28 Å, all at 4.36 Å and none at 5.06 Å)", "energy_meV_per_magnetic_atom": -6.2}, {"order": "parallel spins on Co", "energy_meV_per_magnetic_atom": 0}, {"order": "spins opposed in all of the Co–Co pairs at 4.28 Å, all at 4.36 Å and none at 5.06 Å", "energy_meV_per_magnetic_atom": 1.0}, {"order": "spins opposed in all of the Co–Co pairs at 4.28 Å, all at 4.36 Å and all at 5.06 Å", "energy_meV_per_magnetic_atom": 2.6}]}, "ground_state": {"method": "r²SCAN", "program": "dft", "energy_above_hull_meV_per_atom": 61}, "notes_on_the_results": {"notes": ["By their coarse meshes of k-points, the list's energies can be several meV off.", "Spins are parallel out to 4.27 Å, and opposed in all of the Co–Co pairs at 4.35 Å and in none at 5.08 Å. The spins form (001) layers 3.6 to 4.0 Å apart, two up and two down.", "This is the lowest state found from 15 collinear starts. The list's distances and energies, per Co, are from rougher runs with fewer k-points, on the structure relaxed from parallel spins. With the two compared states relaxed and with the full k-points, this state lies 7.3 meV per Co below the state whose large Co spins are parallel. The list leaves out further states, from +3.4 up."]}}